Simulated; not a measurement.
{"formula": "TlAc2PaS6", "space_group": "R3", "property": "relaxed structure and formation energy", "method": {"name": "r²SCAN+rVV10", "program": "dft", "known_error": "On compounds of Pa to Cm in our tests, with or without rVV10, it missed over 50 measured formation enthalpies by 0.07 to 0.08 eV per atom and 147 volumes by 2.2% on average."}, "notes": ["A learned potential took the relaxation's first steps, and DFT finished it. No distortion of lower symmetry was looked for, except any that an order of spins or orbitals brings, so the crystal may be unstable against one.", "The values with spin–orbit coupling rest on a further run, with no atom moved. All the others leave it out. With Pa to Cm we haven't tested the coupling's effect on the formation energy against measurement, and it can differ much between functionals and between programs.", "The hull is built from a list of measured and predicted phases of these elements, in the same method. Most of those were relaxed by a learned potential and then loosely by DFT, which in a few left the potential's cell as it was.", "In our tests the cohesive energies of Th to Cm missed by up to 1 eV per atom.", "Without spin–orbit coupling, which lowers free atoms of Tl, Pb, Bi and Po, the cohesive energy is too high.", "A label such as Ac1 counts that element's sites, in the structure's order.", "The formation energy is relative to hcp Tl, fcc Ac, tetragonal Pa and orthorhombic S₈.", "Our list of phases has no other structure of this formula, so none was compared.", "Few compounds of Pa have been made, so a missing competing phase is likelier than usual.", "Actinium and protactinium have no stable isotopes, so this crystal is radioactive.", "The gap in r²SCAN+rVV10 is typically 20 to 30% too narrow, by our tests.", "With spin–orbit coupling a gap in r²SCAN+rVV10 is usually too narrow, so it needn't be nearer the real one than the gap without."], "values": {"formation_energy_eV_per_atom": -1.916, "energy_above_hull_meV_per_atom": 79, "cohesive_energy_eV_per_atom": 5.45, "band_gap_eV": 1.54, "gap_is_direct": false, "least_direct_gap_eV": 1.59, "density_g_per_cm3": 5.89, "volume_Å3_per_atom": 30.48, "magnetic_order": "none", "formation_energy_with_spin_orbit_eV_per_atom": -1.905, "band_gap_with_spin_orbit_eV": 1.37, "least_direct_gap_with_spin_orbit_eV": 1.37, "dimensions_of_bonding": 3, "is_polar": true, "nearest_neighbours_Å": {"Pa–S": 2.65, "Ac–S": 2.93, "Tl–S": 3.03}, "neighbours": {"Tl": "6 S (3 at 3.03 and 3 at 3.28 Å) [TlS₆ octahedron, angles 79 to 109°]", "Ac1": "6 S (3 at 2.93 and 3 at 3.02 Å) [AcS₆ octahedron, angles 74 to 104°]", "Ac2": "6 S (3 at 2.97 and 3 at 3.03 Å) [AcS₆ octahedron, angles 71 to 109°]", "Pa": "6 S at 2.65 Å [PaS₆ octahedron, angles 83 to 97°]", "S1": "1 Pa at 2.65 Å, 2 Ac at 2.97 and 3.02 Å and 1 Tl at 3.28 Å", "S2": "1 Pa at 2.65 Å, 2 Ac at 2.93 and 3.03 Å and 1 Tl at 3.03 Å"}, "shortest_distances_of_other_pairs_Å": {"Ac–Pa": 3.96}, "lowest_mixture_of_other_formulas": [{"formula": "Ac2PaS5", "space_group": "Pnma", "share_of_atoms": 0.533, "formation_energy_eV_per_atom": -2.393, "structure_is_from": "Alexandria"}, {"formula": "Tl3PaS4", "space_group": "Cmmm", "share_of_atoms": 0.267, "formation_energy_eV_per_atom": -1.038, "structure_is_from": "OQMD"}, {"formula": "AcS2", "space_group": "Pnma", "share_of_atoms": 0.2, "formation_energy_eV_per_atom": -2.207, "structure_is_by_analogy": true}], "energy_above_that_mixture_meV_per_atom": 79}, "structure": {"cell": {"a": 7.461, "c": 18.967}, "sites": [["Tl", "3a", 0, 0, 0], ["Ac", "3a", 0, 0, 0.2134], ["Ac", "3a", 0, 0, 0.7302], ["Pa", "3a", 0, 0, 0.5214], ["S", "9b", 0.0459, 0.3436, 0.1172], ["S", "9b", 0.0712, 0.6846, 0.2781]], "relaxed_in": "r²SCAN+rVV10", "before_relaxation": {"source": "a calculated one from the Alexandria database", "space_group": "R3", "cell": {"a": 7.47, "c": 19.587}, "sites": [["Tl", "3a", 0, 0, 0], ["Ac", "3a", 0, 0, 0.2093], ["Ac", "3a", 0, 0, 0.7253], ["Pa", "3a", 0, 0, 0.5223], ["S", "9b", 0.0393, 0.3469, 0.1199], ["S", "9b", 0.0755, 0.692, 0.277]]}}, "notes_on_the_results": {"notes": ["Through its 6 S, Tl shares a face with 1 Ac, edges with 3 Ac, and corners with 3 Ac and 6 Pa. Through its 6 S, Ac1 shares a face with 1 Tl, edges with 3 Pa, and corners with 3 Tl and 6 Ac (Ac–S–Ac 119 to 137°). Through its 6 S, Ac2 shares a face with 1 Pa, edges with 3 Tl, and corners with 6 Ac (Ac–S–Ac 119 to 137°) and 3 Pa. Through its 6 S, Pa shares a face with 1 Ac, edges with 3 Ac, and corners with 6 Tl and 3 Ac.", "No moments survive from a start with parallel spins.", "The band gap is indirect, from a point near k = (0, 0, 0.33) to the zone-boundary point k = (0.5, 0, 0.5). The least direct gap lies at a point near k = (0, 0, 0.33). Here k is in the reciprocal axes of the conventional cell."]}, "run_times": {"relaxation_and_ground_state": ["The learned potential PET-MAD, first guess at the structure, which DFT may not use (10 atoms): 11 s on 4 vCPUs (Intel Xeon).", "r²SCAN+rVV10 single point, 3 runs (10 atoms): from 31 s (3×3×3 k-mesh) to 78 s (3×3×3 k-mesh, spin-polarised) on 4 vCPUs (Intel Xeon), summing to 2.6 min.", "r²SCAN+rVV10 relaxation (10 atoms, 3×3×3 k-mesh, 10 steps): 4.4 min on 4 vCPUs (Intel Xeon).", "r²SCAN+rVV10 single point with band energies, 2 runs (10 atoms, 3×3×3 k-mesh): 34 s (bands at 17 k-points) and 56 s (bands at 41 k-points) on 4 vCPUs (Intel Xeon).", "r²SCAN+rVV10+SOC single point with band energies, 2 runs (10 atoms, 3×3×3 k-mesh): 42 s (bands at 10 k-points) and 4.1 min (with a search for the band edges over many further k-points) on 16 vCPUs (Intel Xeon).", "Together these used 1.8 vCPU-hours."]}}